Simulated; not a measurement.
{"material": "amorphous SiO₂/largely crystalline HfO₂ with an oxide layer of 75% Ta and 25% Mo", "family": "dipole layers between amorphous silica and largely crystalline hafnia", "design": {"dopant": "Mo", "codopant": "Ta", "share": 75}, "added_cations_1e14_per_cm2": {"Mo": 1.81, "Ta": 5.44}, "method": "Learned potentials made this structure. NEP89 quenched the two films, and PET-MAD relaxed them, and then, with every mass set to 25 u, melted the middle of the stack at 5000 K, held it at 3200 K for 4.5 ps, cooled it to 1400 K in 9 ps and then to 100 K, and relaxed it. r²SCAN at 500 eV (PAW, Γ point, dipole correction) then relaxed it for up to 12 steps, towards 0.12 eV/Å. Atoms tagged 0 stayed where the potentials put them, and those tagged 2 moved as one body. The undoped stacks' and crystalline oxides' values were calculated beforehand in the DFT code, with the same PAW files. A threshold shift is the vacuum step of a blank, which is the same stack with a layer of HfO₂, less this stack's.", "check_against_measurements": "This method missed its check: for six elements, differences between mean shifts were 0.32 V off, where 0.25 was allowed and predicting no change gives 0.44. That supports a large change's direction, and not its size. The other quantities are unchecked. No measured shift was compared for Mo.", "limits": "There is no silicon channel, gate metal or fixed charge, and the layer was put at the interface by hand. The potentials have no explicit long-range electrostatics. PET-MAD's energies favour large dipoles more than r²SCAN's do, so it probably exaggerates differences between layers. The slab's free faces can set its gap. The melt's height is fixed by an assumed volume for each oxide, which the added thickness mostly repeats.", "note": "This is one small glass. Its step scatters from glass to glass by 0.6 to 1.2 V, depending on the layer, so only the mean of many is a prediction. A state's shares are as the DFT code divides it among the atoms, and another division would give other shares.", "zero_of_the_shifts": "The blank only adds HfO₂ to HfO₂, which should shift nothing, yet its vacuum step lies 0.26 ± 0.05 V from that of the stack with no layer, for an unknown cause. So the zero of these shifts is unsure by about that much, and those from the blank were mostly more negative than the measured ones.", "threshold_shift_of_all_cells_V": {"mean": -0.332, "standard_error": 0.071, "cells": 123, "mean_from_the_stack_with_no_layer": -0.061}, "r2SCAN": {"vacuum_step_hafnia_less_silica_eV": -2.14, "slab_gap_eV": 3.361, "highest_filled_state_shares": {"O": 0.95, "Si": 0.0, "Hf": 0.03, "Ta": 0.02, "Mo": 0.0}, "lowest_empty_state_shares": {"O": 0.38, "Si": 0.0, "Hf": 0.01, "Ta": 0.1, "Mo": 0.51}, "threshold_shift_V": 0.64, "largest_force_left_eV_per_angstrom": 0.515, "dopants": {"Mo": {"effective_coordination_number": 3.64, "oxygen_bond_angstrom": 1.765, "share_of_its_oxygens_on_Si": 0.12, "share_of_its_oxygens_on_Hf": 0.12}, "Ta": {"effective_coordination_number": 5.13, "oxygen_bond_angstrom": 1.946, "share_of_its_oxygens_on_Si": 0.48, "share_of_its_oxygens_on_Hf": 0.24}}, "Si_O_Si_bridges": 40, "oxygens_on_one_Si": 16, "O_O_bonds": 0}, "structure_from_the_learned_potentials": {"cell_angstrom": [10.5, 10.5, 30.0], "elements": "O Si O O O O Si O O O Si O O O Si O O Si O Si O Si O O O Si O Si Si O Si Si O O O O Si O O O O O Si O O O O O Si Si Si Si O O O O O O O O Si O O Si Si Si O O Si O Si O O Hf O Hf Hf Hf Hf O Hf O Hf Hf O O Hf O Hf O Hf O Hf O O Hf O O O Hf O Hf O O O O O O O O O O Hf O O O O O O O O O O O Hf Hf Hf O Hf O O Hf O O O O Hf O Hf O Hf O O O O O O Ta Ta O O O O O Ta O O O O O O O Mo O Ta Ta O Mo Ta O O O O", "tags": "01010000100110100100010101110100001000111101111011010101101111101001001111221122122112121211222211111221222112212122211112221221111212111222212111111111111111111111111111111", "positions_angstrom": [[2.121, 7.28, 5.214], [6.478, 9.419, 9.747], [10.264, 1.556, 7.949], [2.157, 7.442, 18.723], [2.691, 8.242, 7.703], [8.355, 8.876, 6.768], [4.831, 10.38, 6.097], [0.05, 10.174, 5.988], [5.336, 2.143, 10.866], [6.27, 8.581, 8.336], [0.687, 0.964, 6.725], [4.991, 9.426, 10.438], [1.431, 2.426, 9.801], [10.127, 7.461, 5.585], [0.875, 6.372, 10.902], [0.096, 8.623, 8.001], [5.405, 4.219, 6.363], [5.664, 5.896, 10.132], [1.073, 3.748, 7.553], [0.381, 2.865, 8.708], [3.674, 9.359, 5.519], [9.183, 3.484, 11.052], [3.021, 3.514, 5.69], [7.48, 8.978, 10.984], [0.8, 4.905, 5.23], [4.525, 8.276, 11.459], [4.066, 5.758, 13.138], [2.291, 4.788, 16.32], [0.868, 6.426, 5.797], [4.502, 6.94, 10.565], [1.425, 3.586, 5.978], [3.498, 0.993, 8.32], [4.831, 1.484, 5.623], [4.603, 10.494, 7.69], [6.89, 0.489, 9.55], [6.742, 6.724, 6.606], [9.913, 8.779, 6.538], [4.023, 2.496, 7.922], [3.342, 0.857, 9.919], [1.453, 4.885, 10.581], [9.811, 6.691, 10.627], [8.55, 4.798, 11.736], [6.857, 8.356, 6.85], [3.155, 8.509, 12.291], [1.263, 6.551, 12.439], [9.664, 3.64, 9.49], [5.626, 4.772, 11.307], [1.055, 6.288, 7.416], [0.037, 6.696, 16.582], [5.355, 4.741, 12.918], [1.317, 7.613, 8.306], [8.393, 6.382, 11.35], [0.813, 2.128, 5.575], [2.019, 0.601, 14.738], [2.126, 0.716, 7.468], [3.495, 7.808, 15.141], [2.874, 2.881, 11.743], [6.137, 9.443, 5.854], [8.036, 2.367, 11.061], [1.598, 7.369, 9.86], [3.844, 1.65, 11.245], [0.051, 3.114, 11.901], [5.596, 8.154, 12.669], [5.452, 5.758, 6.977], [6.78, 1.395, 10.903], [3.242, 7.932, 6.185], [4.287, 6.706, 6.37], [7.189, 6.468, 10.24], [4.372, 2.923, 6.379], [5.309, 5.519, 8.583], [1.467, 3.359, 11.12], [2.141, 3.204, 16.15], [4.108, 2.068, 20.73], [7.835, 5.746, 18.74], [2.498, 3.354, 22.765], [4.248, 4.768, 23.251], [4.38, 5.941, 18.877], [9.608, 3.262, 20.617], [4.248, 10.015, 23.265], [6.002, 5.88, 22.971], [5.825, 8.4, 20.637], [9.497, 3.35, 22.769], [0.748, 4.766, 23.251], [2.451, 8.481, 20.582], [9.643, 6.371, 15.273], [2.498, 0.628, 22.969], [9.536, 8.4, 20.72], [4.247, 8.641, 24.736], [0.545, 0.472, 19.336], [7.744, 3.393, 24.724], [4.357, 0.58, 19.392], [7.386, 5.923, 16.734], [9.499, 2.099, 24.353], [2.497, 8.602, 22.781], [4.244, 3.396, 24.722], [0.749, 10.014, 23.265], [9.523, 9.571, 19.057], [5.978, 4.518, 18.936], [0.941, 5.371, 17.117], [0.698, 5.856, 19.316], [7.866, 0.303, 17.035], [7.75, 4.766, 23.254], [0.747, 6.2, 24.782], [7.698, 9.533, 21.0], [4.248, 0.957, 24.781], [5.995, 3.356, 22.767], [5.995, 8.603, 22.781], [0.705, 4.571, 21.118], [4.084, 7.266, 20.559], [0.748, 0.956, 24.783], [0.751, 3.394, 24.722], [2.471, 10.158, 19.433], [2.498, 7.347, 24.36], [4.319, 1.516, 15.463], [7.753, 6.2, 24.785], [9.498, 0.623, 22.973], [6.0, 0.628, 22.971], [0.781, 7.269, 20.779], [8.705, 6.717, 20.306], [3.557, 1.895, 18.117], [0.668, 9.804, 21.151], [9.499, 5.878, 22.967], [9.496, 8.599, 22.78], [4.248, 6.201, 24.78], [5.897, 3.336, 20.574], [7.746, 10.013, 23.267], [5.998, 2.104, 24.352], [3.609, 5.319, 17.032], [2.577, 3.413, 20.685], [5.88, 9.688, 19.058], [1.011, 2.172, 20.32], [2.499, 2.104, 24.35], [4.289, 9.772, 21.136], [2.497, 5.88, 22.966], [4.326, 4.581, 21.12], [1.336, 8.61, 13.889], [7.712, 0.186, 19.054], [7.748, 0.955, 24.786], [9.5, 7.346, 24.36], [0.748, 8.641, 24.736], [6.0, 7.349, 24.362], [6.332, 6.906, 19.438], [7.743, 8.64, 24.738], [2.029, 5.496, 14.869], [0.997, 0.928, 17.474], [9.726, 1.735, 15.494], [9.548, 4.465, 19.051], [5.388, 1.36, 14.012], [2.646, 6.842, 13.722], [7.748, 4.087, 21.056], [8.205, 7.229, 12.742], [3.9, 0.706, 12.627], [4.54, 7.587, 17.743], [3.314, 10.009, 16.988], [7.73, 6.374, 14.953], [7.237, 8.085, 14.857], [2.498, 4.854, 19.314], [1.09, 7.892, 16.401], [7.128, 2.063, 14.76], [6.345, 1.626, 19.575], [6.702, 0.539, 12.292], [6.56, 5.31, 13.879], [8.328, 0.834, 15.329], [8.684, 10.132, 14.02], [7.19, 9.101, 12.995], [2.592, 1.402, 16.552], [1.064, 0.224, 12.149], [2.111, 10.055, 13.277], [2.986, 8.207, 16.942], [9.689, 6.818, 17.973], [9.122, 1.524, 19.731], [6.058, 10.142, 14.377], [5.14, 3.21, 13.365]]}, "structure_after_r2SCAN": {"cell_angstrom": [10.5, 10.5, 30.0], "elements": "O Si O O O O Si O O O Si O O O Si O O Si O Si O Si O O O Si O Si Si O Si Si O O O O Si O O O O O Si O O O O O Si Si Si Si O O O O O O O O Si O O Si Si Si O O Si O Si O O Hf O Hf Hf Hf Hf O Hf O Hf Hf O O Hf O Hf O Hf O Hf O O Hf O O O Hf O Hf O O O O O O O O O O Hf O O O O O O O O O O O Hf Hf Hf O Hf O O Hf O O O O Hf O Hf O Hf O O O O O O Ta Ta O O O O O Ta O O O O O O O Mo O Ta Ta O Mo Ta O O O O", "tags": "01010000100110100100010101110100001000111101111011010101101111101001001111221122122112121211222211111221222112212122211112221221111212111222212111111111111111111111111111111", "positions_angstrom": [[2.121, 7.28, 5.214], [6.524, 9.366, 9.745], [10.264, 1.556, 7.949], [2.06, 6.759, 18.495], [2.691, 8.242, 7.703], [8.355, 8.876, 6.768], [4.831, 10.38, 6.097], [0.05, 10.174, 5.988], [5.428, 2.034, 10.863], [6.27, 8.581, 8.336], [0.687, 0.964, 6.725], [5.044, 9.389, 10.454], [1.452, 2.38, 9.767], [10.127, 7.461, 5.585], [0.91, 6.272, 10.831], [0.096, 8.623, 8.001], [5.405, 4.219, 6.363], [5.677, 5.804, 10.124], [1.073, 3.748, 7.553], [0.381, 2.865, 8.708], [3.674, 9.359, 5.519], [9.256, 3.389, 11.093], [3.021, 3.514, 5.69], [7.514, 8.835, 10.948], [0.8, 4.905, 5.23], [4.594, 8.223, 11.46], [4.081, 5.68, 13.079], [2.268, 4.447, 16.056], [0.868, 6.426, 5.797], [4.572, 6.89, 10.581], [1.425, 3.586, 5.978], [3.498, 0.993, 8.32], [4.831, 1.484, 5.623], [4.603, 10.494, 7.69], [7.0, 0.411, 9.552], [6.742, 6.724, 6.606], [9.913, 8.779, 6.538], [4.023, 2.496, 7.922], [3.377, 0.814, 9.918], [1.558, 4.817, 10.523], [9.835, 6.517, 10.547], [8.596, 4.681, 11.79], [6.857, 8.356, 6.85], [3.184, 8.406, 12.243], [1.25, 6.462, 12.377], [9.68, 3.613, 9.527], [5.556, 4.626, 11.225], [1.055, 6.288, 7.416], [0.013, 6.43, 16.468], [5.317, 4.612, 12.837], [1.317, 7.613, 8.306], [8.442, 6.234, 11.317], [0.813, 2.128, 5.575], [2.131, 0.38, 14.631], [2.126, 0.716, 7.468], [3.289, 7.713, 15.143], [2.952, 2.802, 11.713], [6.137, 9.443, 5.854], [8.146, 2.24, 11.119], [1.601, 7.346, 9.856], [3.927, 1.564, 11.245], [0.153, 3.073, 11.902], [5.611, 8.127, 12.708], [5.452, 5.758, 6.977], [6.872, 1.296, 10.91], [3.242, 7.932, 6.185], [4.287, 6.706, 6.37], [7.22, 6.301, 10.246], [4.372, 2.923, 6.379], [5.309, 5.519, 8.583], [1.554, 3.294, 11.088], [2.012, 2.866, 15.977], [4.113, 1.367, 20.536], [7.72, 5.134, 18.466], [2.408, 2.675, 22.382], [4.159, 4.089, 22.868], [4.29, 5.352, 18.576], [9.537, 2.634, 20.26], [4.158, 9.336, 22.882], [5.913, 5.201, 22.588], [5.738, 7.781, 20.267], [9.407, 2.671, 22.386], [0.658, 4.086, 22.868], [2.332, 7.775, 20.258], [9.667, 6.185, 15.116], [2.408, -0.051, 22.586], [9.421, 7.745, 20.322], [4.157, 7.962, 24.354], [0.431, -0.171, 18.971], [7.654, 2.714, 24.341], [4.289, -0.024, 19.064], [7.391, 5.574, 16.502], [9.409, 1.42, 23.97], [2.408, 7.923, 22.398], [4.155, 2.717, 24.339], [0.66, 9.335, 22.882], [9.405, 8.978, 18.687], [5.914, 3.918, 18.585], [0.923, 5.049, 16.832], [0.654, 5.193, 19.022], [7.916, -0.008, 16.767], [7.66, 4.087, 22.872], [0.658, 5.521, 24.399], [7.61, 8.936, 20.662], [4.159, 0.278, 24.398], [5.906, 2.677, 22.384], [5.906, 7.924, 22.398], [0.647, 3.887, 20.737], [4.008, 6.621, 20.301], [0.659, 0.277, 24.4], [0.661, 2.715, 24.339], [2.355, 9.272, 18.832], [2.409, 6.668, 23.978], [4.37, 1.453, 15.483], [7.664, 5.521, 24.402], [9.408, -0.056, 22.591], [5.911, -0.051, 22.588], [0.627, 6.591, 20.504], [8.396, 6.132, 20.093], [3.196, 1.588, 18.24], [0.618, 9.161, 20.747], [9.41, 5.199, 22.584], [9.407, 7.92, 22.397], [4.158, 5.522, 24.398], [5.811, 2.702, 20.204], [7.657, 9.334, 22.884], [5.909, 1.425, 23.969], [3.659, 4.832, 16.711], [2.55, 2.654, 20.175], [5.827, 9.096, 18.736], [0.89, 1.476, 20.013], [2.409, 1.425, 23.968], [4.145, 9.142, 20.718], [2.407, 5.201, 22.583], [4.234, 3.921, 20.692], [1.247, 8.503, 13.734], [7.613, -0.394, 18.712], [7.659, 0.276, 24.404], [9.41, 6.667, 23.978], [0.659, 7.962, 24.354], [5.91, 6.67, 23.979], [6.163, 6.316, 19.022], [7.654, 7.961, 24.355], [2.026, 5.232, 14.648], [0.991, 0.371, 17.149], [9.717, 1.579, 15.372], [9.458, 3.885, 18.714], [5.418, 1.268, 14.014], [2.62, 6.705, 13.664], [7.662, 3.448, 20.685], [8.261, 7.118, 12.688], [3.958, 0.589, 12.606], [4.307, 7.217, 17.587], [3.597, 9.891, 16.879], [7.761, 6.205, 14.78], [7.268, 7.924, 14.804], [2.426, 4.213, 18.931], [0.97, 7.72, 16.382], [7.172, 2.005, 14.652], [6.187, 1.045, 19.094], [6.762, 0.397, 12.26], [6.565, 5.194, 13.702], [8.33, 0.674, 15.133], [8.816, 9.966, 13.853], [7.275, 8.983, 12.944], [2.582, 1.117, 16.42], [1.119, 0.16, 12.024], [2.114, 9.888, 13.128], [2.844, 8.086, 16.981], [9.669, 6.351, 17.871], [9.022, 0.904, 19.41], [6.242, 10.105, 14.412], [5.109, 3.096, 13.328]]}, "run_times": ["melt and quench of 2 cells with the learned potential PET-MAD, 64 runs (173 atoms): 2,261 to 5,002 s each on 4 vCPUs (AMD EPYC, Intel Xeon).", "r²SCAN relaxation, 128 runs (173 atoms): 143 to 1,154 s each on 16 vCPUs (AMD EPYC, Intel Xeon).", "HSE06 single point, 4 runs (173 atoms): 465 to 1,065 s each on 16 vCPUs (AMD EPYC, Intel Xeon)."]}